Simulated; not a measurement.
{"material": "amorphous SiO₂/largely crystalline HfO₂ with an oxide layer of 50% B and 50% Sc", "family": "dipole layers between amorphous silica and largely crystalline hafnia", "design": {"dopant": "B", "codopant": "Sc", "share": 50}, "added_cations_1e14_per_cm2": {"B": 3.63, "Sc": 3.63}, "method": "Learned potentials made this structure. NEP89 quenched the two films, and PET-MAD relaxed them, and then, with every mass set to 25 u, melted the middle of the stack at 5000 K, held it at 3200 K for 4.5 ps, cooled it to 1400 K in 9 ps and then to 100 K, and relaxed it. r²SCAN at 500 eV (PAW, Γ point, dipole correction) then relaxed it for up to 12 steps, towards 0.12 eV/Å. Atoms tagged 0 stayed where the potentials put them, and those tagged 2 moved as one body. The undoped stacks' and crystalline oxides' values were calculated beforehand in the DFT code, with the same PAW files. A threshold shift is the vacuum step of a blank, which is the same stack with a layer of HfO₂, less this stack's.", "check_against_measurements": "This method missed its check: for six elements, differences between mean shifts were 0.32 V off, where 0.25 was allowed and predicting no change gives 0.44. That supports a large change's direction, and not its size. The other quantities are unchecked. No measured shift was compared for B. Measured with Sc alone, in other stacks: −0.05 V for a whole film of its oxide, with fixed charge taken out (Adachi et al., ECS Transactions 11(4), 157, 2007).", "limits": "There is no silicon channel, gate metal or fixed charge, and the layer was put at the interface by hand. The potentials have no explicit long-range electrostatics. PET-MAD's energies favour large dipoles more than r²SCAN's do, so it probably exaggerates differences between layers. The slab's free faces can set its gap. The melt's height is fixed by an assumed volume for each oxide, which the added thickness mostly repeats.", "note": "This is one small glass. Its step scatters from glass to glass by 0.6 to 1.2 V, depending on the layer, so only the mean of many is a prediction. A state's shares are as the DFT code divides it among the atoms, and another division would give other shares.", "zero_of_the_shifts": "The blank only adds HfO₂ to HfO₂, which should shift nothing, yet its vacuum step lies 0.26 ± 0.05 V from that of the stack with no layer, for an unknown cause. So the zero of these shifts is unsure by about that much, and those from the blank were mostly more negative than the measured ones. This layer's mean shift is negative from the blank and positive from the stack with no layer, so the calculation doesn't show which way it moves a threshold.", "threshold_shift_of_all_cells_V": {"mean": -0.208, "standard_error": 0.075, "cells": 126, "mean_from_the_stack_with_no_layer": 0.061}, "r2SCAN": {"vacuum_step_hafnia_less_silica_eV": -0.495, "slab_gap_eV": 4.088, "highest_filled_state_shares": {"O": 0.95, "Si": 0.0, "Hf": 0.05, "B": 0.0, "Sc": 0.0}, "lowest_empty_state_shares": {"O": 0.37, "Si": 0.02, "Hf": 0.33, "B": 0.01, "Sc": 0.27}, "threshold_shift_V": -0.456, "largest_force_left_eV_per_angstrom": 0.057, "dopants": {"B": {"effective_coordination_number": 2.96, "oxygen_bond_angstrom": 1.366, "share_of_its_oxygens_on_Si": 0.33, "share_of_its_oxygens_on_Hf": 0.67}, "Sc": {"effective_coordination_number": 4.55, "oxygen_bond_angstrom": 2.046, "share_of_its_oxygens_on_Si": 0.16, "share_of_its_oxygens_on_Hf": 0.89}}, "Si_O_Si_bridges": 42, "oxygens_on_one_Si": 12, "O_O_bonds": 0}, "structure_from_the_learned_potentials": {"cell_angstrom": [10.5, 10.5, 29.0], "elements": "O O O O Si O O Si O O O Si O O Si O O Si O O O O O O O O O O Si O Si O Si O O Si O Si O O O O Si O Si O O Si O O Si Si Si O O Si O O O O O Si Si O Si Si O Si Si Si O O O O O O O O O O Hf Hf Hf Hf Hf O Hf O O Hf Hf O O O O O O O O Hf O O O Hf Hf O Hf O O Hf Hf O Hf O O Hf O O O O O O Hf O O Hf Hf Hf O O Hf Hf Hf O Hf O O O O O O O O O O B O Sc O O B O Sc Sc O O O Sc O O O B B O", "tags": "01000010101100001000110010110110011101110110101010101000111111100011011021212121222121112212122222112212122111122221211112211211211122221111122111111111111111111111", "positions_angstrom": [[1.927, 1.31, 7.833], [8.541, 4.977, 12.363], [3.949, 4.829, 6.062], [0.362, 1.265, 5.712], [1.901, 1.433, 6.2], [4.692, 8.739, 5.578], [6.04, 5.375, 13.871], [2.369, 4.428, 6.192], [9.474, 2.608, 11.481], [0.579, 6.617, 7.636], [0.546, 6.568, 12.379], [7.728, 5.84, 11.193], [9.398, 4.539, 7.413], [5.057, 4.369, 8.262], [8.849, 8.543, 6.257], [2.846, 0.21, 5.686], [9.461, 10.482, 11.933], [0.757, 1.27, 8.949], [10.086, 7.746, 5.536], [2.122, 8.178, 6.057], [7.355, 1.09, 11.122], [1.054, 4.334, 11.753], [7.41, 8.107, 5.624], [7.438, 3.297, 8.638], [5.05, 2.865, 10.377], [5.612, 6.641, 6.871], [4.721, 7.884, 9.703], [4.422, 6.85, 12.301], [5.364, 5.053, 6.832], [1.286, 1.848, 12.356], [4.703, 2.426, 11.94], [6.166, 9.104, 7.696], [8.04, 3.655, 7.161], [2.481, 1.309, 14.666], [0.257, 5.406, 9.741], [8.778, 8.116, 9.46], [9.86, 1.13, 8.145], [8.642, 1.347, 12.087], [4.179, 0.876, 11.952], [0.882, 2.678, 9.741], [2.357, 2.89, 5.638], [7.656, 9.141, 10.037], [1.12, 5.862, 11.032], [6.804, 4.389, 6.35], [2.202, 2.469, 13.592], [1.598, 4.3, 7.647], [3.482, 9.142, 11.534], [5.981, 8.136, 6.388], [5.782, 9.61, 11.965], [1.528, 5.65, 5.437], [6.661, 10.199, 10.714], [9.491, 1.085, 6.558], [6.047, 3.795, 9.453], [8.904, 10.156, 6.106], [3.611, 9.394, 7.884], [0.962, 7.053, 6.118], [3.478, 3.128, 12.774], [10.14, 8.489, 10.248], [8.422, 6.599, 9.939], [0.921, 0.152, 10.094], [6.602, 4.881, 10.529], [5.828, 6.772, 13.108], [3.78, 7.616, 11.011], [8.875, 8.168, 7.832], [4.966, 9.235, 8.775], [0.256, 5.11, 8.151], [2.481, 6.676, 10.637], [0.569, 2.825, 11.304], [3.306, 9.262, 6.284], [0.195, 9.698, 11.208], [5.448, 10.499, 9.645], [8.444, 2.309, 6.338], [2.532, 6.674, 23.501], [3.006, 8.17, 18.954], [2.528, 1.425, 23.504], [4.81, 10.132, 17.572], [6.03, 9.114, 23.56], [6.027, 7.86, 19.44], [4.277, 1.464, 21.55], [2.482, 0.478, 19.882], [9.53, 5.303, 22.03], [4.28, 2.717, 23.134], [0.781, 7.966, 23.131], [7.259, 3.848, 13.795], [7.779, 7.967, 23.131], [8.283, 1.786, 13.613], [8.486, 4.165, 16.95], [1.827, 9.536, 17.494], [7.779, 1.467, 21.549], [0.78, 2.716, 23.132], [7.821, 1.162, 15.6], [2.531, 9.115, 23.563], [0.194, 8.865, 15.376], [0.782, 4.188, 21.743], [0.776, 1.466, 21.548], [2.53, 3.866, 23.561], [9.529, 6.671, 23.502], [7.777, 6.716, 21.547], [4.325, 5.602, 17.811], [1.468, 10.409, 15.774], [6.028, 6.673, 23.501], [9.53, 3.862, 23.555], [7.193, 5.508, 17.613], [2.532, 0.053, 22.035], [9.837, 7.387, 16.507], [6.03, 1.424, 23.504], [6.03, 5.303, 22.03], [9.34, 2.348, 17.24], [9.387, 5.576, 19.919], [7.636, 6.493, 19.347], [4.288, 0.788, 19.194], [7.78, 9.44, 21.744], [6.03, 0.053, 22.034], [9.531, 9.111, 23.555], [6.031, 3.865, 23.558], [7.878, 1.45, 19.345], [4.278, 6.714, 21.544], [0.42, 6.424, 14.961], [6.091, 8.156, 16.51], [8.096, 7.415, 15.393], [5.964, 5.338, 19.927], [4.28, 4.188, 21.744], [4.28, 7.965, 23.132], [9.97, 5.472, 17.315], [2.869, 9.066, 14.91], [7.78, 2.717, 23.132], [6.628, 9.22, 18.133], [0.707, 5.415, 19.095], [4.28, 9.438, 21.745], [2.546, 5.539, 19.932], [10.464, 4.997, 13.705], [4.182, 6.672, 19.408], [9.532, 0.053, 22.032], [0.784, 9.439, 21.745], [2.53, 5.302, 22.031], [7.78, 4.189, 21.742], [6.222, 0.218, 19.797], [6.303, 0.114, 15.104], [0.929, 7.394, 18.009], [8.398, 7.998, 18.122], [1.29, 3.654, 14.262], [9.53, 1.421, 23.504], [0.779, 6.714, 21.547], [4.51, 2.531, 18.56], [9.607, 0.651, 19.802], [1.922, 8.375, 18.172], [6.013, 2.758, 12.785], [5.565, 4.19, 18.257], [10.004, 0.871, 15.581], [7.696, 0.375, 17.577], [6.809, 7.746, 15.406], [1.047, 1.42, 17.25], [4.764, 9.491, 15.572], [0.874, 1.614, 19.415], [1.049, 9.198, 12.442], [7.003, 7.02, 12.034], [5.925, 7.891, 14.302], [1.34, 8.005, 13.908], [8.959, 4.42, 14.926], [7.46, 3.203, 18.626], [7.039, 3.016, 15.73], [4.46, 10.06, 11.828], [10.338, 1.62, 16.69], [0.782, 3.509, 19.023]]}, "structure_after_r2SCAN": {"cell_angstrom": [10.5, 10.5, 29.0], "elements": "O O O O Si O O Si O O O Si O O Si O O Si O O O O O O O O O O Si O Si O Si O O Si O Si O O O O Si O Si O O Si O O Si Si Si O O Si O O O O O Si Si O Si Si O Si Si Si O O O O O O O O O O Hf Hf Hf Hf Hf O Hf O O Hf Hf O O O O O O O O Hf O O O Hf Hf O Hf O O Hf Hf O Hf O O Hf O O O O O O Hf O O Hf Hf Hf O O Hf Hf Hf O Hf O O O O O O O O O O B O Sc O O B O Sc Sc O O O Sc O O O B B O", "tags": "01000010101100001000110010110110011101110110101010101000111111100011011021212121222121112212122222112212122111122221211112211211211122221111122111111111111111111111", "positions_angstrom": [[1.927, 1.31, 7.833], [8.528, 5.054, 12.293], [3.949, 4.829, 6.062], [0.362, 1.265, 5.712], [1.901, 1.433, 6.2], [4.692, 8.739, 5.578], [6.003, 5.473, 13.812], [2.369, 4.428, 6.192], [9.474, 2.676, 11.343], [0.579, 6.617, 7.636], [0.548, 6.65, 12.31], [7.692, 5.887, 11.139], [9.398, 4.539, 7.413], [5.057, 4.369, 8.262], [8.849, 8.543, 6.257], [2.846, 0.21, 5.686], [9.452, 10.564, 11.909], [0.757, 1.27, 8.949], [10.086, 7.746, 5.536], [2.122, 8.178, 6.057], [7.349, 1.153, 11.058], [1.076, 4.397, 11.71], [7.41, 8.107, 5.624], [7.438, 3.297, 8.638], [5.055, 2.862, 10.34], [5.612, 6.641, 6.871], [4.741, 7.885, 9.689], [4.359, 6.936, 12.287], [5.364, 5.053, 6.832], [1.25, 1.947, 12.372], [4.688, 2.484, 11.904], [6.166, 9.104, 7.696], [8.04, 3.655, 7.161], [2.59, 1.475, 14.609], [0.229, 5.424, 9.729], [8.755, 8.153, 9.452], [9.86, 1.13, 8.145], [8.642, 1.445, 12.004], [4.146, 0.94, 11.934], [0.932, 2.688, 9.718], [2.357, 2.89, 5.638], [7.64, 9.19, 10.014], [1.118, 5.914, 10.99], [6.804, 4.389, 6.35], [2.219, 2.614, 13.547], [1.598, 4.3, 7.647], [3.47, 9.215, 11.436], [5.981, 8.136, 6.388], [5.759, 9.69, 11.928], [1.528, 5.65, 5.437], [6.649, 10.257, 10.679], [9.491, 1.085, 6.558], [6.05, 3.796, 9.439], [8.904, 10.156, 6.106], [3.611, 9.394, 7.884], [0.962, 7.053, 6.118], [3.461, 3.246, 12.668], [10.106, 8.529, 10.254], [8.395, 6.632, 9.89], [0.928, 0.16, 10.083], [6.578, 4.901, 10.503], [5.794, 6.865, 13.048], [3.754, 7.67, 10.969], [8.875, 8.168, 7.832], [4.966, 9.235, 8.775], [0.256, 5.11, 8.151], [2.473, 6.722, 10.564], [0.576, 2.894, 11.264], [3.306, 9.262, 6.284], [0.169, 9.744, 11.198], [5.43, 10.53, 9.609], [8.444, 2.309, 6.338], [2.525, 6.978, 23.318], [3.012, 8.438, 18.826], [2.521, 1.729, 23.321], [4.818, 10.361, 17.388], [6.023, 9.419, 23.377], [6.032, 8.12, 19.279], [4.27, 1.769, 21.367], [2.486, 0.772, 19.697], [9.524, 5.607, 21.847], [4.273, 3.022, 22.951], [0.774, 8.271, 22.949], [7.243, 3.964, 13.722], [7.772, 8.272, 22.949], [8.308, 1.956, 13.506], [8.519, 4.374, 16.854], [1.807, 9.782, 17.376], [7.772, 1.771, 21.366], [0.773, 3.021, 22.95], [7.855, 1.341, 15.498], [2.524, 9.419, 23.381], [0.23, 9.025, 15.248], [0.775, 4.493, 21.561], [0.769, 1.77, 21.365], [2.523, 4.17, 23.379], [9.522, 6.976, 23.319], [7.77, 7.021, 21.364], [4.355, 5.887, 17.613], [1.481, 10.591, 15.641], [6.021, 6.978, 23.319], [9.523, 4.167, 23.372], [7.212, 5.746, 17.432], [2.525, 0.357, 21.852], [9.839, 7.599, 16.394], [6.023, 1.729, 23.321], [6.023, 5.608, 21.848], [9.355, 2.544, 17.08], [9.373, 5.85, 19.745], [7.63, 6.746, 19.178], [4.29, 1.049, 18.999], [7.773, 9.744, 21.561], [6.023, 0.358, 21.851], [9.524, 9.416, 23.372], [6.024, 4.169, 23.376], [7.87, 1.712, 19.201], [4.271, 7.019, 21.362], [0.453, 6.562, 14.885], [6.122, 8.374, 16.38], [8.115, 7.606, 15.24], [5.954, 5.596, 19.736], [4.273, 4.492, 21.562], [4.273, 8.27, 22.949], [9.984, 5.699, 17.176], [2.891, 9.223, 14.813], [7.773, 3.022, 22.95], [6.632, 9.468, 17.98], [0.707, 5.674, 18.957], [4.273, 9.742, 21.562], [2.563, 5.793, 19.744], [10.485, 5.119, 13.67], [4.192, 6.929, 19.229], [9.525, 0.357, 21.849], [0.777, 9.744, 21.562], [2.523, 5.607, 21.849], [7.772, 4.494, 21.56], [6.208, 0.486, 19.626], [6.388, 0.257, 14.96], [0.938, 7.634, 17.88], [8.406, 8.249, 17.962], [1.326, 3.797, 14.235], [9.523, 1.725, 23.322], [0.772, 7.018, 21.364], [4.544, 2.766, 18.319], [9.594, 0.91, 19.637], [1.925, 8.619, 18.046], [5.986, 2.831, 12.758], [5.57, 4.455, 18.045], [10.021, 1.035, 15.447], [7.707, 0.613, 17.452], [6.825, 7.93, 15.281], [1.082, 1.667, 17.07], [4.791, 9.693, 15.424], [0.862, 1.871, 19.241], [1.069, 9.273, 12.4], [6.942, 7.078, 11.94], [5.915, 8.016, 14.195], [1.41, 8.098, 13.866], [8.961, 4.571, 14.829], [7.482, 3.473, 18.5], [7.039, 3.184, 15.644], [4.438, 10.134, 11.768], [10.363, 1.824, 16.537], [0.714, 3.77, 18.855]]}, "run_times": ["melt and quench of 2 cells with the learned potential PET-MAD, 64 runs (164 atoms): 2,344 to 6,112 s each on 4 vCPUs (AMD EPYC, Intel Xeon).", "r²SCAN relaxation, 128 runs (164 atoms): 100 to 1,274 s each on 16 vCPUs (AMD EPYC, Intel Xeon).", "HSE06 single point, 4 runs (164 atoms): 484 to 896 s each on 16 vCPUs (AMD EPYC, Intel Xeon)."]}